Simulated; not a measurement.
{"formula": "KCuNpS3", "space_group": "Cmcm", "property": "magnetic ground state among collinear orders", "method": {"name": "r²SCAN", "program": "dft", "known_error": "On compounds of Ce, Yb and the actinides in our tests, it told rightly whether a magnet has a net moment or is an antiferromagnet in 29 of 41, and gave moments to 30 of 43 that have no magnetic order."}, "notes": ["The moments are spins alone, and a site's is that within a sphere whose radius is about 0.4 of its atom's shortest bond.", "A label such as S1 counts that element's sites, in the structure's order.", "The values with spin–orbit coupling rest on a further run, with no atom moved and the spins started along c. All the others leave it out.", "A partly filled 5f shell has several states in r²SCAN, and a calculation can end in one that is up to 0.1 eV per atom above the lowest, with another gap and another ranking of the magnetic orders.", "The moments on neptunium are the spins alone, without the orbital moment, which opposes the spin and is usually as large or larger. The real moments on neptunium, and their order, may be quite different, or they may vanish.", "r²SCAN puts the filled 5f levels of neptunium too high and the empty ones too low, so the real gap may be much wider than r²SCAN's."], "caution": "Some of these results are doubtful; see the notes after them.", "structure": {"cell": {"a": 3.982, "b": 13.916, "c": 10.31}, "sites": [["K", "4c", 0, 0.2569, 0.25], ["Cu", "4c", 0, 0.5329, 0.25], ["Np", "4a", 0, 0, 0], ["S", "4c", 0, 0.939, 0.25], ["S", "8f", 0, 0.3768, 0.5644]], "relaxed_in": "r²SCAN", "starting_structure": "a measured one from the Crystallography Open Database"}, "values": {"magnetic_order": "ferromagnetic", "kind_of_order_is_decided_in_this_method": false, "net_moment_μB_per_formula_unit": 3.0, "magnetisation_T": 0.24, "site_moments_μB": {"Cu": -0.06, "Np": 2.98, "S1": -0.05, "S2": -0.06}, "with_spin_orbit": {"sizes_of_spin_moments_μB": {"Np": 2.83}, "net_spin_moment_μB_per_formula_unit": 2.88}, "without_it_on_the_same_k_points": {"sizes_of_spin_moments_μB": {"Np": 2.98}, "net_spin_moment_μB_per_formula_unit": 3.0}, "list_of_orders": null}, "ground_state": {"method": "r²SCAN", "program": "dft", "energy_above_hull_meV_per_atom": 0}, "notes_on_the_results": {"notes": ["The magnetic order is undecided, since the states that were compared may fill their orbitals differently. The values are for the one that ends lowest. The pairs that S bridges at over 140° are Np–S–Np at 5.15 Å (144°).", "This is the lowest state found from ten collinear starts. Another order may be as low or lower, so the one that is given isn't established.", "The rougher runs and the final ones disagree by far more than their k-points explain, so they probably reached different fillings of the orbitals. So the differences from parallel spins in rougher runs aren't couplings of the spins, and the order is in doubt.", "Two rougher runs on one structure, from the same starting spins, ended 31 meV per atom apart, probably in different states of the electrons, so the differences between the crystal's magnetic orders are in doubt."]}}